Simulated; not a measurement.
{"formula": "NiCu4Au", "space_group": "C2/m", "property": "electric field gradients and quadrupole couplings", "method": {"name": "r²SCAN", "program": "our DFT code", "known_error": "These runs use's own PAW data, which differ from the ground state's."}, "notes": ["The gradients are for atoms at rest. Vzz is the tensor's principal value of largest size. A coupling is the size of eQVzz/h, for the isotope's tabulated quadrupole moment Q (Stone, IAEA, INDC(NDS)-0833, 2021). A site's number counts its element's sites in the structure's order.", "Spin–orbit coupling is left out, which can move the gradients at and beside Au. In our tests it moved some heavy elements' by next to nothing, and Bi's in Bi₂Se₃ by over half.", "At Ni, Cu1 and Cu2, a coarser mesh of k-points may change the gradient by up to a quarter, or by 0.04 × 10²¹ V/m² where it is small."], "values": {"sites": {"Ni": {"Vzz_1e21_V_per_m2": -1.0, "asymmetry": 0.32, "isotope": "61Ni", "quadrupole_coupling_size_MHz": 3.91, "highest_NQR_line_MHz": 1.99}, "Cu1": {"Vzz_1e21_V_per_m2": 0.37, "asymmetry": 0.78, "isotope": "63Cu", "quadrupole_coupling_size_MHz": 1.95, "highest_NQR_line_MHz": 1.07}, "Cu2": {"Vzz_1e21_V_per_m2": 0.44, "asymmetry": 0.11, "isotope": "63Cu", "quadrupole_coupling_size_MHz": 2.36, "highest_NQR_line_MHz": 1.18}, "Au": {"Vzz_1e21_V_per_m2": -9.84, "asymmetry": 0.58, "Vzz_axis": "towards a neighbouring Ni", "isotope": "197Au", "quadrupole_coupling_size_MHz": 130, "highest_NQR_line_MHz": 68.6}}}, "structure": {"cell": {"a": 8.154, "b": 3.617, "c": 5.27, "beta": 107.96}, "sites": [["Ni", "2a", 0, 0, 0], ["Cu", "4i", 0.3283, 0, 0.1536], ["Cu", "4i", 0.3362, 0, 0.6844], ["Au", "2c", 0, 0, 0.5]], "relaxed_in": "r²SCAN", "starting_structure": "a calculated one from the Alexandria database"}, "ground_state": {"method": "r²SCAN", "program": "our DFT code", "energy_above_hull_meV_per_atom": 40, "magnetic_order": "none"}, "notes_on_the_results": {"notes": ["By Löwdin's projections in our DFT code, Au's d orbitals hold 9.73 electrons, and dxy + dx²−y² − (dxz + dyz)/2 − dz² is +0.02, with z along the axis of Vzz. These counts move charge from anions to cations, so they compare only between sites with like neighbours, and to about 0.03 electron. A positive imbalance makes Vzz more positive, but uneven p orbitals, which aren't counted, often outweigh it.", "The gradient at Au is less sure than the known error says. Those of linear gold(I) were 11 to 38% too small, and those of square-planar gold(III) up to 1.9 mm/s off, most of all where the measured one is near zero.", "The gradient at Ni is less sure than the known error says. In our repeats of gradients over 0.3 × 10²¹ V/m² that passed our other checks, our DFT code's and VASP's sizes differed by over a quarter at 17 of 48 sites of Ni, against 4% of the sites of most other elements."]}, "run_times": {"this_property": ["Our DFT code, r²SCAN single point with electric field gradients (6 atoms, 5,408 k-points): 31 s on 16 vCPUs (Intel Xeon).", "Our DFT code, r²SCAN single point with electric field gradients on a coarser k-mesh as a check (6 atoms, 2,800 k-points): 2.9 min on 4 vCPUs (Intel Xeon).", "Our DFT code, r²SCAN single point (6 atoms, 1,280 k-points): 61 s on 4 vCPUs (AMD EPYC).", "Together these used 24 vCPU-minutes."]}}